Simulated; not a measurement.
{"formula": "CeSi2", "space_group": "I4_1/amd", "property": "relaxed structure and formation energy", "method": {"name": "r²SCAN", "program": "dft", "known_error": "On alloys and other crystals with few anions or none in our tests, it missed measured formation enthalpies by 0.05 eV per atom and volumes by 1.5% on average."}, "notes": ["A learned potential took the relaxation's first steps, and DFT finished it. No distortion of lower symmetry was looked for, except any that an order of spins or orbitals brings, so the crystal may be unstable against one.", "The hull is built from a list of measured and predicted phases of these elements, in the same method. Most of those were relaxed by a learned potential and then loosely by DFT, which in a few left the potential's cell as it was.", "The states at the Fermi level are averaged over about 0.1 eV.", "The formation energy is relative to fcc Ce and diamond Si.", "r²SCAN leaves the 4f electron of trivalent Ce at the Fermi level, which can make an insulator a metal. A partly filled 4f shell has several states in r²SCAN, and a calculation can end in one that is up to 0.1 eV per atom above the lowest.", "r²SCAN can give a metal moments that are too large, or that the real one lacks, and can choose the wrong order.", "The moment on Ce is the spin alone, without the orbital moment, which opposes the spin and is usually larger."], "caution": "Some of these results are doubtful; see the notes after them.", "structure": {"origin_choice": 2, "cell": {"a": 4.159, "c": 14.102}, "sites": [["Ce", "4a", 0, 0.75, 0.125], ["Si", "8e", 0, 0.25, 0.2913]], "relaxed_in": "r²SCAN", "before_relaxation": {"source": "a calculated one from the Materials Project", "space_group": "I4_1/amd", "origin_choice": 2, "cell": {"a": 4.18, "c": 13.985}, "sites": [["Ce", "4a", 0, 0.75, 0.125], ["Si", "8e", 0, 0.25, 0.2908]]}}, "values": {"formation_energy_eV_per_atom": -0.676, "energy_above_hull_meV_per_atom": 0, "cohesive_energy_eV_per_atom": 5.11, "band_gap_eV": 0.0, "states_at_fermi_level_per_eV_per_atom": 0.71, "unenhanced_sommerfeld_coefficient_mJ_per_K2_per_mol_of_atoms": 1.68, "density_g_per_cm3": 5.34, "volume_Å3_per_atom": 20.33, "magnetic_order": "ferromagnetic", "kind_of_order_is_decided_in_this_method": false, "net_moment_μB_per_formula_unit": 0.91, "dimensions_of_bonding": 3, "is_polar": false, "nearest_neighbours_Å": {"Si–Si": 2.36, "Ce–Si": 3.13}, "neighbours": {"Ce": "12 Si (4 at 3.13 and 8 at 3.17 Å)", "Si": "3 Si (1 at 2.36 and 2 at 2.38 Å) and 6 Ce (2 at 3.13 and 4 at 3.17 Å)"}, "lowest_mixture_of_other_formulas": [{"formula": "Ce6Si11", "space_group": "C2", "share_of_atoms": 0.944, "formation_energy_eV_per_atom": -0.7, "structure_is_from": "our own calculations"}, {"formula": "Si", "share_of_atoms": 0.056}], "energy_above_that_mixture_meV_per_atom": -15}, "measured": ["Measurements find no magnetic order, down to 0.1 K, by heat capacity measurements (quoted by Tegomo Chiogo et al., arXiv:2603.29599, 2026).", "The measured Sommerfeld coefficient is about 100 mJ/K² per mole of formula units, by heat capacity measurements (quoted by Tegomo Chiogo et al., arXiv:2603.29599, 2026).", "Measured: Sommerfeld coefficient 34.7 mJ/(K²·mol of atoms) (low-temperature specific heat).", "Measured: band gap 0 eV (ThSi2 type, a metal, no gap).", "Measured: density 5.31 g/cm³ (body-centred tetragonal).", "Measured: density 5.31 g/cm³ (tetragonal, 298 K).", "Measured: formation enthalpy -218 kJ/mol (298 K)."], "notes_on_the_results": {"notes": ["Another structure of this formula, one built by analogy with a form of GdSi₂, in space group P6/mmm, lies 3 meV per atom above the crystal, which counts as a tie, and has nearly the same volume.", "The relaxed crystal is itself among the listed phases, one from the Materials Project, and the Materials Project or the COD lists a sample in its space group.", "The magnetic order is undecided, since the lowest states are too close to rank with confidence."]}, "run_times": {"relaxation_and_ground_state": ["r²SCAN single point, 9 runs (6 atoms): from 8 s (400 k-points, light settings) to 1.9 min (800 k-points, spin-polarised) on 4 vCPUs (AMD EPYC), summing to 7.0 min.", "r²SCAN single point, 6 runs (spin-polarised): from 18 s (12 atoms, 196 k-points, light settings) to 2.8 min (12 atoms, 400 k-points) on 16 vCPUs (AMD EPYC), summing to 7.3 min.", "r²SCAN relaxation, 2 runs (6 atoms, 400 k-points, spin-polarised, 6 steps): 51 to 67 s each on 16 vCPUs (AMD EPYC).", "r²SCAN single point with band energies (6 atoms, 800 k-points, bands at 172 k-points, spin-polarised): 33 s on 16 vCPUs (AMD EPYC).", "Together these used 3.1 vCPU-hours."]}}